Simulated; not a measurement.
{"formula": "SmRh2B2C", "space_group": "I4/mmm", "property": "plasma frequency and Fermi velocity", "method": {"name": "r²SCAN", "program": "Our DFT code and BoltzTraP2 26.3.1", "known_error": "In our tests on 28 metals, its plasma frequencies missed the measured ones by 13% in the median and were mostly too high, most of all in the magnets Fe and FeSn, at 1.7 and 2.6 times the measured."}, "notes": ["BoltzTraP2 interpolated the bands from 264 irreducible k-points. The sums over the Fermi surface are at 300 K, without spin–orbit coupling. The plasma frequency is Drude's, unscreened. All electrons are taken to have one mean free path λ, which isn't calculated. Correlations that make electrons heavier are left out.", "The remaining notes are on the crystal's structure and ground state.", "Sm is calculated as trivalent, with its 4f electrons held in the core, so their moment and levels are left out. Its PAW file is pslibrary's, regenerated with an added f projector that was set by agreement with VASP."], "values": {"plasma_frequency_eV": 4.61, "rms_fermi_velocity_1e5_m_per_s": 5.48, "resistivity_times_mean_free_path_1e-16_ohm_m2": 14.0, "lowest_plasma_frequency_eV": 4.3, "highest_plasma_frequency_eV": 4.76, "resistivity_times_mean_free_path_along_best_axis_1e-16_ohm_m2": 13.3, "resistivity_times_mean_free_path_along_worst_axis_1e-16_ohm_m2": 15.7}, "structure": {"cell": {"a": 3.815, "c": 10.283}, "sites": [["Sm", "2a", 0, 0, 0], ["Rh", "4d", 0, 0.5, 0.25], ["B", "4e", 0, 0, 0.3545], ["C", "2b", 0, 0, 0.5]], "relaxed_in": "r²SCAN", "starting_structure": "a calculated one from the Materials Project"}, "ground_state": {"method": "r²SCAN", "program": "our DFT code", "energy_above_hull_meV_per_atom": 0, "magnetic_order_without_4f_moments": "none"}, "notes_on_the_results": {"notes": ["The plasma frequency is 4.76 eV in the ab plane and 4.30 along c, with a root mean square of 4.61.", "The resistivity times λ is 13.3 × 10⁻¹⁶ Ω m² in the ab plane and 15.7 along c, with a harmonic mean of 14.0."]}, "run_times": {"this_property": ["Our DFT code, r²SCAN single point with band energies, 3 runs (6 atoms, 576 k-points): from 10 s (bands at 100 k-points) to 14 s (bands at 264 k-points) on 4 vCPUs (AMD EPYC), summing to 35 s.", "BoltzTraP2, band interpolation and Boltzmann transport, 2 runs (6 atoms, 6 bands): 12 s (100 irreducible k-points) and 12 s (264 irreducible k-points) on 4 vCPUs (AMD EPYC).", "Together these used 3.9 vCPU-minutes."]}}